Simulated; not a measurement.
{"formula": "SrHfO3", "space_group": "Pnma", "property": "point defect", "of": {"defect": "interstitial H"}, "method": {"name": "DD-RSH-CAM supercell at one k-point, with the atoms relaxed from where r²SCAN left them after a search in PBEsol, and corrected for its size, with r²SCAN's changes of energy in a larger supercell of 200 atoms", "program": "VASP 6.6.1, with our DFT code for the band gap and the permittivities, and pydefect 0.10.1 for the correction", "known_error": "Hydrogen's levels were 0.13 eV from measured ones on average in eight semiconductors, though in wide gaps it came out deep where a shallow state is also seen; those tests had no larger supercell and no relaxation in the hybrid."}, "notes": ["Charges from +1 to −1 were calculated, in a supercell of 80 atoms whose images lie 11.5 Å apart. There, at one mean-value k-point, away from Γ, VASP relaxed 22 defect structures with PBEsol, and then, with r²SCAN, the best at each charge that the defect held. A relaxation stops, often at its first step in the second functional, once it is predicted to gain under 4 meV more in the first or 8 meV in the second, and that gain is counted. One that runs out of steps may have up to 50 meV left. The size correction (after Kumagai and Oba) uses a static permittivity of 27 to 31 by axis.", "Only its likeliest places were calculated, so a lower one may have been missed. Only the nearest neighbours are listed, so longer bonds may be left out.", "The remaining notes are on the crystal's structure and ground state.", "The gap in r²SCAN is typically 20 to 30% too narrow, by our tests.", "With spin–orbit coupling a gap in r²SCAN is usually too narrow, so it needn't be nearer the real one than the gap without."], "values": {"host_band_gap_eV": 7.2, "stable_charges": [1, -1], "transition_levels": [{"charges": "+1/-1", "above_valence_band_eV": 5.18, "below_conduction_band_eV": 2.02}]}, "structure": {"cell": {"a": 5.798, "b": 8.164, "c": 5.768}, "sites": [["Sr", "4c", 0.0264, 0.25, 0.4943], ["Hf", "4a", 0, 0, 0], ["O", "4c", 0.4849, 0.25, 0.5694], ["O", "8d", 0.2176, 0.5365, 0.7175]], "relaxed_in": "r²SCAN", "starting_structure": "a calculated one from the Materials Project"}, "ground_state": {"method": "r²SCAN", "program": "our DFT code", "energy_above_hull_meV_per_atom": 0, "magnetic_order": "none"}, "notes_on_the_results": {"notes": ["VASP then relaxed the perfect cell and four of the defect's structures in DD-RSH-CAM, on the same lattice. The perfect cell's atoms moved by up to 0.03 Å, which gained 0.04 eV, and the defect's structures were given the same moves beforehand. The valence-band top is the perfect cell's highest level, moved by r²SCAN's step from its k-point to the true top. The gap of 7.20 eV is DD-RSH-CAM's by our DFT code on r²SCAN's structure, less the 0.02 eV by which relaxing narrowed it at the cell's k-point. These values leave out spin–orbit coupling, which narrows the ground state's gap by 0.11 eV. DD-RSH-CAM's share of exact exchange falls from 100% at short range to 24% at long range, which is the inverse of the crystal's electronic permittivity, and is half way between at 0.3 Å. Where a band edge is made of d levels whose shell isn't full, DD-RSH-CAM's gap can be far too wide: by 1 to 3 eV in the monoxides from MnO to NiO (Liu et al., 2020, J. Phys.: Condens. Matter 32, 015502). In our tests it is 0.7 eV too wide in TiO₂, whose shell is empty, and in LiCoO₂, whose cobalt has no moment, it is 6.5 eV where HSE06 gives 4.2.", "With r²SCAN, VASP also relaxed the states that are stable or nearly so in a larger supercell, of 200 atoms whose images lie 15.3 Å apart, and corrected them likewise. That changed their energies by +0.02 eV at +1, +0.01 eV at 0 and +0.02 eV at −1. DD-RSH-CAM wasn't run in that cell, and its energies at those charges are given the same changes.", "As the Fermi level rises through the gap, the defect's charge goes from +1 to −1. (+1/−1) lies 5.18 eV above the valence-band top and 2.02 eV below the conduction-band bottom. It takes more than one electron at once (negative U), and there the charge 0 lies 1.44 eV higher.", "Counting from the valence-band top, the study from r²SCAN's energies, in HSE06's gap of 5.9 eV, has (+1/−1) at 4.15 eV. That puts (+1/−1) 1.70 eV below HSE06's conduction-band bottom.", "At a charge of +1, it has 1 O at 0.96 Å. At a charge of −1, it has 3 O at 2.13 to 2.33 Å, 2 Hf at 2.14 Å and 2 Sr at 2.34 to 2.44 Å, and one O atom has moved 0.7 Å away from it.", "The defect's own relaxation in DD-RSH-CAM gained 0.03 eV at +1, 0.03 eV at 0 and 0.03 eV at −1.", "From H₂ gas at 1000 K and 1 bar, whatever else that would form, H⁺ costs −2.83 eV with the Fermi level at the valence-band top."]}, "run_times": {"this_property": ["Our DFT code, r²SCAN DFPT permittivity and Born charges with their ground state (20 atoms, 36 k-points, further k-points of its own for the field's response): 71 s on 4 vCPUs (AMD EPYC).", "Our DFT code, RPA@r²SCAN dielectric matrix at one q-point with its ground state (20 atoms, 2 k-points, 1,139 empty bands, 150 eV screening cutoff): 16 s on 16 vCPUs (AMD EPYC).", "Our DFT code, DD-RSH-CAM single point (20 atoms, 24 k-points): 60 s on 16 vCPUs (AMD EPYC).", "Our DFT code, DD-RSH-CAM's screened stand-in single point with band energies (20 atoms, 24 k-points, bands at 5 k-points): 2.7 min on 16 vCPUs (Intel Xeon).", "Our DFT code, r²SCAN single point (20 atoms, 36 k-points): 7 s on 4 vCPUs (AMD EPYC 9R45).", "Our DFT code, HSE06 single point with band energies (20 atoms, 24 k-points, bands at 5 k-points): 2.0 min on 16 vCPUs (AMD EPYC).", "Our DFT code, r²SCAN single point with band energies (20 atoms, 64 k-points, bands at 4 k-points): 17 s on 4 vCPUs (AMD EPYC).", "Our DFT code, r²SCAN DFPT Γ-point phonons, permittivity and Born charges with their ground state (20 atoms, 36 k-points, further k-points of its own for the field's response): 66 s on 16 vCPUs (AMD EPYC).", "pydefect, finite-size charge corrections, 29 runs: 2 to 3 s each on 4 vCPUs (AMD EPYC), summing to 64 s.", "Its runs, timed or not, include those on the perfect crystal, and the semilocal search for the defect's structures."]}}